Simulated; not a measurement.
{"formula": "MgNb2V2O8", "space_group": "C2", "property": "orbital make-up of the electronic states", "method": {"name": "r²SCAN+U (U = 1 eV on V), with Löwdin's projections of the states", "program": "our DFT code", "known_error": "In our tests on eleven compounds of Cr to Ni, VASP's U, which acts on other orbitals than our DFT code's, gave the d states 1 to 9 points more of the valence edge, in one made the lowest empty state another band's, and moved the d states' centre up by up to 0.4 eV and the anion's p down by up to 0.6 in the five where those were compared, while another choice of orbitals often changes a share by 10 to 60% of itself."}, "notes": ["Our DFT code projects the states on free atoms' orbitals, made orthogonal by Löwdin's method, and our own script averages over energy, so counts and shares are approximate.", "A shell's centre is the mean energy of the middle 80% of its filled states, over all its element's atoms, and its marks are the means around their 10% and 90% points. Its count includes its share of the bonds, so a formally empty shell has one too.", "What a shell has below the lowest energy that is counted, as in the 2s bands of N, O and F, is left out, so its count can be short.", "Energies are from the valence-band top, and states are counted down to −12 eV. A shell may have gaps between its marks, so its centre is a mean and needn't be a level. Weight in a distant band can pull a mark far out, and the centre too.", "The U lowers the filled states of the shell that it acts on and raises the empty ones, so these figures depend on its size.", "The shares of the highest filled and the lowest empty state are means over any states that are degenerate with them. Those within 0.3 eV can differ, since a flatter band nearby can outweigh that state.", "The rest of the states lies in shells that aren't named, such as most elements' outer s, or in no orbital, as between the atoms. Most metals' empty p shells aren't projected on, so their neighbours' counts and shares take in part of that weight.", "The remaining notes are on the crystal's structure and ground state.", "In our tests on oxides, the gap in r²SCAN with a U missed measured ones by 0.5 eV on average, and was about as often too wide as too narrow.", "r²SCAN+U can choose the wrong magnetic order, or give one to a crystal that really has none."], "values": {"filled_shells": {"Nb 4d": {"electrons_per_atom": 2.6, "centre_eV": -6.31, "lower_mark_eV": -7.5, "upper_mark_eV": -3.7}, "V 3d": {"electrons_per_atom": 3.5, "centre_eV": -1.26, "lower_mark_eV": -6.0, "upper_mark_eV": -0.1}, "O 2p": {"electrons_per_atom": 5.0, "centre_eV": -5.16, "lower_mark_eV": -7.1, "upper_mark_eV": -3.7}}, "shares_within_0.3_eV_of_the_valence_band_top_percent": {"V 3d": 83, "O 2p": 11, "Nb 4d": 4, "the rest": 2}, "shares_within_0.3_eV_of_the_conduction_band_bottom_percent": {"Nb 4d": 67, "O 2p": 18, "V 3d": 9, "the rest": 6}, "shares_of_the_highest_filled_state_percent": {"V 3d": 84, "O 2p": 13, "Nb 4d": 2, "the rest": 1}, "shares_of_the_lowest_empty_state_percent": {"Nb 4d": 71, "O 2p": 17, "V 3d": 5, "the rest": 7}}, "structure": {"cell": {"a": 6.096, "b": 13.91, "c": 4.903, "beta": 126.67}, "sites": [["Mg", "2a", 0, 0, 0], ["Nb", "2a", 0, 0.6714, 0], ["Nb", "2b", 0, 0.8417, 0.5], ["V", "2a", 0, 0.2009, 0], ["V", "2b", 0, 0.3255, 0.5], ["O", "4c", 0.2005, 0.9256, 0.4281], ["O", "4c", 0.231, 0.7211, 0.4686], ["O", "4c", 0.2479, 0.5938, 0.9977], ["O", "4c", 0.2391, 0.8, 0.976]], "relaxed_in": "r²SCAN+U (U = 1 eV on V)", "starting_structure": "a calculated one from the Materials Project"}, "ground_state": {"method": "r²SCAN+U", "program": "our DFT code", "energy_above_hull_meV_per_atom": 72, "magnetic_order": "antiferromagnetic"}, "run_times": {"this_property": ["Our DFT code, r²SCAN+U single point with density of states (26 atoms, 72 k-points, 576-point k-mesh for the density of states, spin-polarised): 7.1 min on 16 vCPUs (AMD EPYC)."]}}